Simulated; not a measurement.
{"film": "amorphous In–Zn oxide (In:Zn = 2:1)", "defect": "a proton", "series": "Protons in whole cells of amorphous In–Ga–Zn oxides, from film to film", "method": "Plane-wave PAW DFT in our DFT code, at the one k-point (¼, ¼, ¼) and at the film's own fixed lattice. r²SCAN found the structures, with the middle of a smooth cutoff at 330 eV in the searches and then at 540 eV. HSE06, DD-PBE0 and HISS are single points at those structures, at 510 eV. DD-PBE0 has 1/ε∞ = 0.246 of exact exchange, by the film's calculated ε∞, and HISS is a double range-separated hybrid. An even number of electrons was relaxed without spin, and then tested for a lower magnetic state in r²SCAN, but not in the hybrids. \"HSE06, relaxed\" has each structure converged again in HSE06. The search alone was at the k-point (½, ½, ½). A site is named by the metals about its O in the perfect film. The proton was relaxed from three starts on every O, and from more on the lower ones, with no anneal of the film. The hydride was relaxed in holes throughout the cell, and again about the lowest. A minimum or a hop wasn't kept if its atoms that move over 0.5 Å are 20 or more, and form a chain across the cell, and so join their own images. A glass can relax for good when it's disturbed. So at low or limiting minima the defect was undone and the film relaxed, and any gain of over 0.05 eV was added back there, and at each minimum that is nearer to that film than to the first. That test can miss a gain, so a low site may still owe some of its depth to one. It can also find a gain that a form hadn't taken, which puts that form too high. H⁻ was also searched at a few single sites of the same cell, at (¼, ¼, ¼) and with its hops. The lowest of those forms count too where, after tests for a chain and for a gain, they lie clearly under the others in r²SCAN or in a hybrid's single point. At −1, H was also searched throughout the cell as a hydroxyl beside two electrons that metals trap, mostly by drawing two metals together as the O between them made way. That search was at (¼, ¼, ¼), and passed over any form whose undoing left the glass itself lower. Each such form has its own correction for images. It had no hops, so how fast it arises is unknown. The table's energies are r²SCAN single points at 540 eV on the search's structures. An O's lowest minimum may also be one that the search for hops came upon, and the low sites were searched hardest. The cell's lowest were relaxed again at 540 eV. A linear fit of ours, of the hybrids' energies to interatomic distances, then picked any further minima of charge +1 that a hybrid might put under the lowest, and up to three of those were converged too. One was passed over if it lay in another relaxed film, or if its own or a neighbour's undoing showed a gain in r²SCAN, or by that fit one of over half its depth in a hybrid. No value is the fit's. A formation energy has the Fermi level at the same method's conduction edge, with the atoms at rest, counts O from ½O₂ and H from ½H₂, and has Kumagai and Oba's correction for a charge's images, as the mean over the cell's converged structures at that charge. The level is the Fermi level at which the lowest forms that were found at the two charges tie, wherever they lie in the cell. It's counted from that edge, so one in the gap is negative. Lengths, charges and harmonic wavenumbers are r²SCAN's. In, Ga and Zn count as bonded to O within 2.65, 2.35 and 2.5 Å, and to H within 2.45, 2.2 and 2.25. A bond to O is broken or made if it passes that by 0.15 Å on both sides.", "film's_making": "The film is modelled by 8 cubic, periodic and stoichiometric cells of 168 atoms, with no surface and no hydrogen of their own. A learned potential cooled each from a melt, at 30 K/ps from 1,900 to 700 K, at no pressure. Most compositions were cooled more slowly, but those like this one then tend to crystallise. r²SCAN relaxed the cells to zero pressure, though a cube keeps a shear stress of about 1 GPa, and aged them: it put a vacancy (neutral, and +2) or a proton at each O, or a hydride beside each metal atom, relaxed, undid that and relaxed again, and kept any form that was over 0.04 eV lower with no O–O or metal–metal bond. A wider search can still find lower ones. A sputtered or ALD film isn't made so, and its structure may differ.", "known_errors": "In six cells of different compositions, r²SCAN's search for the proton went on with more starts at every O and about 70% more hops, which lowered the lowest site in one, by 0.06 eV. An anneal by a learned potential, of 32 ps at up to 900 K, then led to a deeper site in two, by 0.12 and 0.18 eV (9 and 15% of the long-range barrier), or in all six, by up to 0.5, if changes that span the cell count. None of those cells was of lowered density. Some of a site's depth in a hybrid may be a gain of the film's that r²SCAN lacks. The remaining tests were of defects at single sites in such films. Forms in five compositions were relaxed again in cells eight times as large, in r²SCAN at the lower cutoff and with no new search. Some bare vacancies then gave their electrons to the band, and fell by 0.4 to 1.5 eV (30% of r²SCAN's gap or more), so the small cell can hold forms that a film wouldn't. They were all three neutral ones whose filled level lay within 0.3 eV of the conduction edge, three of 13 from there to 0.7, and seven of nine at +1 within 0.6, but none of 13 deeper forms. With electrons kept at the defect, 39 levels moved by 0.05 eV (root mean square; 4% of that gap), and 81 formation energies by 0.06, but 20 others, in which more than five atoms move over 0.5 Å, by 0.18 (15%). At the same structures, 16 r²SCAN levels differed in VASP by 0.04 eV, and 40 formation energies by 0.07 (root mean squares; 3 and 5% of the gap). From each method's conduction edge, 29 levels lay on average 0.57 eV higher in r²SCAN than in the RPA with G₀W₀'s edge, and 0.40 higher in HSE06 (19 and 14% of G₀W₀'s gap). DD-PBE0's and HISS's differed from the RPA's by 2 and 5% of it (root mean squares), though their gaps are 17% wider. Those tests were made before the hydroxyl was searched at −1. With about twice the starts its energy stayed within 0.05 eV at 17 of 24 sites, fell at six, by up to 0.3 eV (about 25% of r²SCAN's gap), and rose at one, by 0.4. A site then also starts from the whole cell's other minima, which lowered about one in eight, by a median of 0.3 eV and up to 1.2. Others may be missed by as much. In cells eight times as large, 20 forms with two electrons trapped beside one H were relaxed again too. Five of the nine whose filled level lay over r²SCAN's conduction edge or within 0.3 eV of it gave them to the band, but none of 11 deeper ones. With their electrons kept, their levels moved by 0.05 eV (root mean square; 3% of r²SCAN's gap). With the hydroxyl, 13 r²SCAN levels differed in VASP by 0.02 eV (2% of the gap), and 11 lay on average 0.57 eV over the RPA's, HSE06's 0.36 over, DD-PBE0's 0.04 under and HISS's 0.06 over (19, 12, 1 and 2% of G₀W₀'s gap). The correction for images puts its whole charge at the H, which by a model of two point charges lowers its level by about 0.02 eV.", "lab_check": "We found no measured thermodynamic level or formation energy of this defect in an amorphous film, so those and their trends with composition are unchecked. r²SCAN and HSE06 make H a shallow donor in crystalline ZnO, In₂O₃ and β-Ga₂O₃, as H or muonium is observed to be, while DD-PBE0 and HISS put its (+1/−1) level 0.3 eV under β-Ga₂O₃'s conduction edge. In dense amorphous InGaZnO₄ each method makes the lowest H⁺ stabler than the lowest H⁻ up to the conduction edge, in all eight cells, and in HSE06 no neutral atom was stable at any of 58 sites, as measured carriers and muons imply. A hydroxyl beside two trapped electrons, which was searched after that check, is stabler than the cell's lowest H⁺ at the edge in one of them in DD-PBE0 and HISS, and in none in r²SCAN or HSE06. With no bar set, H⁻'s filled level there (at the 50 or so sites where it stood out from the valence band) was on average 27% shallower in HSE06 than a measured state that grows with H but may be OH's, and 3 to 6% deeper in HISS and DD-PBE0. Five of hydrogen's harmonic wavenumbers in crystalline ZnO and In₂O₃ were 5.3% from measured ones in r²SCAN (root mean square, with the stretches' anharmonicity taken out), which just misses our bar of 5%. HSE06's gap of amorphous InGaZnO₄ is 21% under measured ones, and DD-PBE0's and HISS's are 8 to 9% over.", "cell": {"name": "cell 8", "atoms": "In48 Zn24 O96", "side_Å": 13.08, "film's_density_g/cm³": 6.48, "defects_per_cm³": "4e+20"}, "table_in_r²SCAN": {"columns": "the O and its metals; and at its lowest minimum, H's distances to that O and to the next in Å, the furthest move of an atom of the film in Å, and the energy. Energies are in eV, over the table's lowest.", "rows": ["72 In3Zn 0.978 2.04 2.1 0.60", "73 InZn3 0.968 2.30 0.6 0.94", "74 In3Zn 0.999 1.72 1.6 0.78", "75 In3Zn 0.980 2.16 0.9 1.52", "76 In3Zn 0.984 1.88 0.5 0.84", "77 In2Zn 1.005 1.74 0.8 0.50", "78 In2Zn2 0.978 1.97 0.4 0.16", "79 Zn4 0.990 1.76 1.9 0.07", "80 In2Zn 0.971 2.55 0.4 0.63", "81 In3Zn 0.984 1.92 0.6 1.00", "82 In3Zn 0.969 2.40 0.7 1.12", "83 In3 0.969 2.65 0.2 0.75", "84 In2Zn2 0.979 1.99 0.8 0.86", "85 In4 0.992 1.67 1.1 1.09", "86 In2Zn 0.971 2.24 0.5 0.85", "87 In3 0.975 2.31 0.2 0.78", "88 In2Zn 1.011 1.69 0.9 0.84", "89 In2Zn 0.976 1.98 1.3 0.26", "90 InZn2 1.018 1.65 0.4 0.43", "91 InZn3 1.010 1.60 0.5 0.68", "92 In4 0.992 1.95 0.7 0.43", "93 In2Zn2 0.974 2.17 0.6 0.68", "94 In3 0.986 2.06 0.7 0.82", "95 In2Zn2 0.994 1.83 0.4 1.02", "96 In3Zn 0.989 1.88 0.4 1.09", "97 In3 0.990 1.83 0.4 0.57", "98 In4 0.973 2.25 0.8 1.08", "99 In4 0.978 2.15 0.5 0.95", "100 In2Zn 0.999 1.73 0.5 0.57", "101 In2Zn2 0.997 1.63 1.6 0.57", "102 In4 0.994 1.77 0.4 1.76", "103 In2Zn2 0.985 1.82 2.4 0.22", "104 In4 0.974 2.17 0.6 1.06", "106 In4 0.975 2.34 0.8 2.04", "107 In2Zn2 0.993 1.69 1.2 1.12", "108 In2Zn2 0.971 2.14 0.2 1.22", "109 In3Zn 0.975 2.52 0.7 1.48", "110 In3Zn 0.976 2.13 0.5 0.93", "111 In4 0.985 1.75 1.3 0.66", "112 In3Zn 0.984 1.89 0.9 1.07", "113 In3Zn 0.983 1.95 0.9 0.20", "114 In3Zn 1.005 1.77 0.8 1.03", "115 InZn3 0.992 1.74 1.1 1.12", "116 In3Zn 0.983 2.02 0.8 1.34", "117 In3 0.986 1.98 0.7 0.87", "118 In3Zn 1.010 1.63 0.7 1.07", "119 In3Zn 0.980 1.98 0.5 1.17", "120 In2Zn 0.973 2.13 0.3 0.44", "121 In2Zn2 0.986 1.80 1.6 0.62", "122 In3 1.008 1.77 0.8 0.57", "123 In3Zn 1.014 1.56 0.8 0.47", "124 In4 0.974 2.48 1.5 1.08", "125 In3Zn 1.028 1.51 0.5 0.52", "126 In4 1.015 1.66 0.5 1.92", "127 Zn4 0.998 1.68 0.6 0.70", "128 In2Zn 0.996 1.76 2.4 0.00", "129 In4 0.996 1.66 0.7 0.91", "130 In2Zn2 0.994 1.79 0.5 1.50", "131 In2Zn2 0.972 2.29 0.4 1.14", "132 In3Zn 1.051 1.47 0.8 0.58", "133 In3Zn 1.008 1.61 1.4 0.30", "134 In3 0.997 1.75 0.7 0.58", "135 In2Zn2 0.980 2.01 1.3 1.05", "136 In4 1.039 1.44 0.4 1.44", "137 In2Zn2 0.980 2.00 2.9 0.46", "138 In4 1.030 1.56 0.6 2.06", "139 In3 0.983 2.04 0.7 1.01", "140 In3Zn 0.985 1.92 0.7 1.37", "141 In2Zn 0.986 1.84 0.8 0.28", "142 In4 0.993 1.98 0.4 1.58", "143 In4 1.015 1.55 0.6 0.58", "144 In3 0.992 1.73 1.2 0.95", "145 In2Zn2 0.988 2.03 1.1 0.87", "146 In3 0.975 2.58 0.3 1.23", "147 In3Zn 1.012 1.63 0.8 1.44", "149 In3Zn 0.998 1.71 0.5 1.38", "150 In2Zn2 0.993 1.66 0.4 0.82", "151 In2Zn 0.994 1.86 1.2 0.58", "152 In3Zn 0.966 2.39 1.2 0.82", "153 In2Zn2 0.969 2.14 0.3 1.19", "154 In3 0.982 1.98 0.6 0.36", "155 In3Zn 0.995 1.75 0.6 1.12", "156 In2Zn2 0.996 1.74 0.5 1.00", "158 In4 0.974 1.85 0.8 1.07", "159 In3Zn 0.991 1.80 0.9 1.16", "160 In3Zn 0.968 2.18 0.4 1.09", "161 In4 0.996 1.80 0.9 0.94", "162 In3Zn 0.986 1.96 0.6 1.64", "163 In4 0.982 1.91 0.7 0.83", "164 In2Zn2 0.984 1.96 2.4 0.14", "165 InZn3 1.019 1.65 0.9 1.18", "166 InZn2 0.990 1.96 0.3 0.62", "167 In3Zn 1.000 1.73 0.9 0.72"], "mean_eV": 0.9, "standard_deviation_eV": 0.42, "mean_by_metals_eV": {"In2Zn": "0.49 at 10 sites", "In3": "0.77 at 11 sites", "In2Zn2": "0.81 at 18 sites", "InZn3": "0.98 at 4 sites", "In3Zn": "1.01 at 29 sites", "In4": "1.16 at 19 sites"}}, "O_on_which_no_minimum_was_kept": {"In2Zn2": 1}, "cell's_gap_eV": {"r²SCAN": 0.83, "HSE06": 1.89, "DD-PBE0": 2.54, "HISS": 2.77, "HSE06, relaxed": 1.99}, "lowest_at_charge_+1": [{"site": "O 128 (In2Zn)", "its_metals_in_the_perfect_film_(and_how_many_O_each_has)": "Zn at 1.96 Å (4 O), In at 2.07 Å (5 O), In at 2.18 Å (5 O)", "hydrogen_is": "a hydroxyl", "hydrogen": [{"nearest_O_Å": 0.996, "next_O_Å": 1.75, "between_those_O_Å": 2.74, "nearest_O's_metals": "Zn at 1.98 Å (4 O), In at 2.10 Å (5 O)", "Bader_charge_e": 0.63}], "H's_wavenumbers_cm⁻¹": [3108, 1079, 927], "film's_change": {"furthest_move": "In by 2.41 Å", "move_over_0.5_Å": "4 In, 10 O and 2 Zn", "bonds_broken": "6 In–O and 3 Zn–O", "bonds_made": "8 In–O and 3 Zn–O"}, "formation_energy_eV": {"r²SCAN": -1.74}, "notes": ["Here or in a minimum beside it the film itself has relaxed for good, for which 0.19 eV, from the search, was added to every method's energy."]}, {"site": "O 79 (Zn4)", "its_metals_in_the_perfect_film_(and_how_many_O_each_has)": "Zn at 1.91 Å (4 O), Zn at 1.96 Å (4 O), Zn at 1.97 Å (5 O), Zn at 2.29 Å (5 O)", "hydrogen_is": "a hydroxyl", "hydrogen": [{"nearest_O_Å": 0.99, "next_O_Å": 1.76, "between_those_O_Å": 2.73, "nearest_O's_metals": "Zn at 1.93 Å (4 O), Zn at 2.00 Å (4 O)", "Bader_charge_e": 0.61}], "H's_wavenumbers_cm⁻¹": [3238, 1071, 982], "film's_change": {"furthest_move": "Zn by 1.95 Å", "move_over_0.5_Å": "3 Zn, 4 In and 9 O", "bonds_broken": "5 In–O and 7 Zn–O", "bonds_made": "10 In–O and 4 Zn–O"}, "formation_energy_eV": {"r²SCAN": -1.68}, "notes": ["Here or in a minimum beside it the film itself has relaxed for good, for which 0.19 eV, from the search, was added to every method's energy."]}], "lowest_H⁻_at_charge_−1,_from_162_starts": [{"hydrogen_is": "H on metal", "hydrogen": [{"nearest_O_Å": 2.673, "its_metals": "Zn at 1.59 Å (4 O), Zn at 2.25 Å (5 O)", "Bader_charge_e": -0.43}], "H's_wavenumbers_cm⁻¹": [1632, 632, 505], "film's_change": {"furthest_move": "In by 1.26 Å", "move_over_0.5_Å": "1 In and 1 O", "bonds_broken": "1 In–O and 1 Zn–O", "bonds_made": "2 In–O"}, "atoms_within_3.5_Å_xyz": "H 0.00 0.00 0.00; Zn 0.90 0.95 0.90; Zn 0.64 -1.07 -1.87; O 2.20 -1.44 -0.45; Zn -1.82 1.05 -1.73; O -1.27 -0.70 -2.31; In 0.92 -2.46 1.00; Zn -1.84 -2.12 -1.08; Zn -1.47 2.27 1.32; O -0.25 1.41 2.67; O -0.20 -2.96 -0.65; O -2.70 1.43 0.03; O -0.44 -1.89 2.43; O 0.03 3.09 0.40; O 2.64 1.83 0.10; O 1.80 0.37 -2.67; O 2.16 0.23 2.44", "formation_energy_eV": {"r²SCAN": 1.0, "HSE06": 1.0, "DD-PBE0": 0.7, "HISS": 0.71, "HSE06, relaxed": 0.97}, "notes": ["It came from the search at a single site, whose runs are in that one's record.", "The film doesn't go back once this form is undone, but in r²SCAN stays 0.38 eV over where it began, which could hide a gain of its own."]}, {"hydrogen_is": "H on metal", "hydrogen": [{"nearest_O_Å": 2.529, "its_metals": "In at 1.76 Å (4 O), Zn at 2.10 Å (4 O)", "Bader_charge_e": -0.41}], "H's_wavenumbers_cm⁻¹": [1694, 657, 529], "film's_change": {"furthest_move": "In by 0.93 Å", "move_over_0.5_Å": "1 In", "bonds_broken": "1 In–O"}, "formation_energy_eV": {"r²SCAN": 1.19, "HSE06": 1.11, "DD-PBE0": 0.81, "HISS": 0.76, "HSE06, relaxed": 1.06}}, {"hydrogen_is": "H on metal", "hydrogen": [{"nearest_O_Å": 2.499, "its_metals": "In at 1.76 Å (4 O), Zn at 2.10 Å (4 O)", "Bader_charge_e": -0.41}], "H's_wavenumbers_cm⁻¹": [1686, 648, 552], "film's_change": {"furthest_move": "In by 0.92 Å", "move_over_0.5_Å": "1 In and 1 O", "bonds_broken": "2 In–O", "bonds_made": "1 In–O"}, "formation_energy_eV": {"r²SCAN": 1.22, "HSE06": 1.15, "DD-PBE0": 0.85, "HISS": 0.81, "HSE06, relaxed": 1.06}}], "level_(+1/−1)_with_H⁻_alone_at_−1,_from_the_conduction_edge_eV": {"r²SCAN": 1.37, "HSE06": 1.29, "DD-PBE0": 0.99, "HISS": 1.02, "HSE06, relaxed": 1.26}, "methods_agree_on_its_sign": true, "lowest_hydroxyls_beside_two_trapped_electrons_at_charge_−1,_from_394_starts": [{"hydrogen_is": "a hydroxyl", "hydrogen": [{"nearest_O_Å": 0.978, "next_O_Å": 1.97, "between_those_O_Å": 2.83, "nearest_O's_metals": "Zn at 2.12 Å (4 O), In at 2.17 Å (6 O), In at 2.29 Å (6 O)", "Bader_charge_e": 0.6}], "trapped_electrons": {"of_the_highest_filled_level": "In with 4 O has 23% (and gains 0.71 e), Zn with 3 O has 13% (and gains 0.25 e)", "closest_of_those_metals": "In–Zn at 2.81 Å, against 3.66 in the perfect film"}, "H's_wavenumbers_cm⁻¹": [3494, 968, 754], "film's_change": {"furthest_move": "O by 1.43 Å", "move_over_0.5_Å": "3 O and 1 Zn", "bonds_broken": "3 In–O and 2 Zn–O", "bonds_made": "2 In–O"}, "formation_energy_eV": {"r²SCAN": 0.54, "HSE06": 0.43, "DD-PBE0": 0.15, "HISS": 0.29, "HSE06, relaxed": 0.37}, "notes": ["Here, in r²SCAN, the highest filled level lies over the conduction edge or within 0.3 eV of it, so in a larger cell the band may take its electrons.", "It came from the search at a single site, whose runs are in that one's record."]}, {"hydrogen_is": "a hydroxyl", "hydrogen": [{"nearest_O_Å": 0.98, "next_O_Å": 1.91, "between_those_O_Å": 2.88, "nearest_O's_metals": "Zn at 1.98 Å (4 O), In at 2.21 Å (3 O)", "Bader_charge_e": 0.58}], "trapped_electrons": {"of_the_highest_filled_level": "In with 3 O has 15% (and gains 0.66 e), In with 3 O has 12% (and gains 0.42 e)", "closest_of_those_metals": "In–In at 2.85 Å, against 3.22 in the perfect film"}, "H's_wavenumbers_cm⁻¹": [3433, 1015, 850], "film's_change": {"furthest_move": "O by 2.67 Å", "move_over_0.5_Å": "2 O, 4 In and 2 Zn", "bonds_broken": "6 In–O and 1 Zn–O", "bonds_made": "4 In–O and 1 Zn–O"}, "formation_energy_eV": {"r²SCAN": 0.76, "HSE06": 0.56, "DD-PBE0": 0.27, "HISS": 0.31, "HSE06, relaxed": 0.39}, "notes": ["The film doesn't go back once this form is undone, but in r²SCAN stays 1.64 eV over where it began, which could hide a gain of its own."]}, {"hydrogen_is": "a hydroxyl", "hydrogen": [{"nearest_O_Å": 0.993, "next_O_Å": 1.82, "between_those_O_Å": 2.8, "nearest_O's_metals": "Zn at 2.14 Å (4 O), In at 2.28 Å (6 O), Zn at 2.45 Å (5 O), In at 2.54 Å (4 O)", "Bader_charge_e": 0.59}], "trapped_electrons": {"of_the_highest_filled_level": "In with 4 O has 26% (and gains 0.70 e), Zn with 5 O has 4% (and gains 0.05 e)", "closest_of_those_metals": "In–Zn at 2.97 Å, against 3.63 in the perfect film"}, "H's_wavenumbers_cm⁻¹": [3188, 1078, 764], "film's_change": {"furthest_move": "In by 1.21 Å", "move_over_0.5_Å": "1 In and 1 O", "bonds_broken": "1 In–O"}, "atoms_within_3.5_Å_xyz": "H 0.00 0.00 0.00; O -0.09 0.74 -0.66; O 0.21 -1.02 1.50; Zn 1.04 2.01 0.64; O -0.68 -2.03 -1.17; In -1.75 -0.22 -1.89; Zn -0.75 0.37 2.57; In 2.28 -0.95 1.20; Zn -0.43 -2.65 0.69; O 2.53 -1.01 -0.96; O -0.40 2.22 1.85; O 2.70 1.12 0.92; Zn 1.18 -2.16 -1.83; In -1.69 2.62 -0.06; O -2.99 1.07 -0.54; Zn 0.33 2.57 -2.23", "formation_energy_eV": {"r²SCAN": 0.84, "HSE06": 0.87, "DD-PBE0": 0.61, "HISS": 0.92, "HSE06, relaxed": 0.79}, "notes": ["Here, in r²SCAN, HSE06, HISS and relaxed HSE06, the highest filled level lies over the conduction edge or within 0.3 eV of it, so in a larger cell the band may take its electrons."]}, {"hydrogen_is": "a hydroxyl", "hydrogen": [{"nearest_O_Å": 0.985, "next_O_Å": 1.8, "between_those_O_Å": 2.66, "nearest_O's_metals": "Zn at 2.07 Å (4 O), In at 2.16 Å (6 O)", "Bader_charge_e": 0.61}], "trapped_electrons": {"of_the_highest_filled_level": "In with 4 O has 20% (and gains 0.71 e), In with 3 O has 12% (and gains 0.36 e)", "closest_of_those_metals": "In–In at 2.77 Å, against 3.07 in the perfect film"}, "H's_wavenumbers_cm⁻¹": [3333, 991, 860], "film's_change": {"furthest_move": "O by 2.05 Å", "move_over_0.5_Å": "6 O and 1 Zn", "bonds_broken": "4 In–O and 1 Zn–O", "bonds_made": "4 In–O and 2 Zn–O"}, "atoms_within_3.5_Å_xyz": "H 0.00 0.00 0.00; O -0.67 0.50 -0.53; O 1.35 -1.18 -0.11; In 0.22 -1.56 -1.97; Zn 0.35 1.61 -1.94; O -0.14 1.73 2.05; In -1.83 1.92 0.61; Zn 1.36 2.34 0.80; O 0.06 -1.64 2.39; O -0.67 -2.98 -0.57; O 2.43 0.85 1.79; In 0.89 0.08 3.05; O 1.09 0.12 -2.98; In 0.91 -2.97 0.93; O 1.85 2.48 -1.11; In 3.13 -0.86 0.80", "formation_energy_eV": {"r²SCAN": 1.13, "HSE06": 0.82, "DD-PBE0": 0.53, "HISS": 0.44, "HSE06, relaxed": 0.77}, "notes": ["Here, in r²SCAN, the highest filled level lies over the conduction edge or within 0.3 eV of it, so in a larger cell the band may take its electrons.", "The film doesn't go back once this form is undone, but in r²SCAN stays 0.15 eV over where it began, which could hide a gain of its own."]}], "that_level_with_the_lower_of_H⁻_and_a_hydroxyl_beside_two_trapped_electrons_eV": {"r²SCAN": 1.14, "HSE06": 1.0, "DD-PBE0": 0.72, "HISS": 0.81, "HSE06, relaxed": 0.96}, "methods_agree_on_that_one's_sign": true, "note_on_it": "In r²SCAN it rests on a shallow trap, whose electrons the band may take in a larger cell.", "notes": ["The defect was undone at 67 minima of charge +1, and gains of up to 0.19 eV were added back at 52 of all 389."], "run_times": ["rough r²SCAN relaxations of a search, in our DFT code, 180 runs (168 to 169 atoms): 63 to 2,273 s each on 4 vCPUs (AMD EPYC, Intel Xeon).", "r²SCAN single points at the search's sites, with the search for lower states, in our DFT code, 3 runs (169 atoms): 3,205 to 9,363 s each on 8 vCPUs (AMD EPYC, Intel Xeon).", "r²SCAN single points at the search's sites, with the search for lower states, in our DFT code (169 atoms): 94 s on one H100.", "r²SCAN relaxation and single point, in our DFT code, 16 runs (168 to 169 atoms): 154 to 793 s each on 8 vCPUs (AMD EPYC, Intel Xeon).", "single points in HSE06, DD-PBE0, HISS, with the search for lower states, in our DFT code, 11 runs (169 atoms): 38 to 54 s each on one H100.", "HSE06 relaxation and single point, in our DFT code, 2 runs (169 atoms): 26 s each on one H100.", "single points in HSE06, DD-PBE0, HISS, with the search for lower states, in our DFT code (168 atoms): 52 s on one H200.", "HSE06 relaxation and single point, in our DFT code (168 atoms): 20 s on one H200.", "single points in r²SCAN, HSE06, DD-PBE0, HISS, with the search for lower states, in our DFT code (168 atoms): 125 s on one H200.", "single points in HSE06, with the search for lower states, in our DFT code (168 atoms): 38 s on one H200.", "single points in HSE06, DD-PBE0, HISS, with the search for lower states, in our DFT code, 23 runs (169 atoms): 675 to 2,380 s each on 16 vCPUs (AMD EPYC, Intel Xeon).", "HSE06 relaxation and single point, in our DFT code, 11 runs (169 atoms): 424 to 1,756 s each on 16 vCPUs (AMD EPYC, Intel Xeon).", "the whole cell's rough r²SCAN force constants, by finite differences, in our DFT code, 9 runs (169 atoms): 7,510 to 22,922 s each on 4 vCPUs (AMD EPYC, Intel Xeon).", "r²SCAN saddle search and single point, in our DFT code, 21 runs (169 atoms): 200 to 887 s each on 8 vCPUs (AMD EPYC, Intel Xeon).", "HSE06 saddle search and single point, in our DFT code, 12 runs (169 atoms): 673 to 1,983 s each on 16 vCPUs (AMD EPYC, Intel Xeon).", "the whole cell's rough r²SCAN force constants, by finite differences, in our DFT code, 20 runs (169 atoms): 138 to 220 s each on one H100.", "the molecule H₂ in each method, in our DFT code (2 atoms): 141 s on 8 vCPUs (AMD EPYC).", "HSE06 saddle search and single point, in our DFT code, 9 runs (169 atoms): 29 to 85 s each on one H100.", "r²SCAN force constants by finite differences, in our DFT code, 13 runs (169 atoms): 192 to 1,508 s each on 8 vCPUs (AMD EPYC, Intel Xeon)."]}